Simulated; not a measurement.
{"formula": "WRh2", "space_group": "Pnma", "property": "plasma frequency and Fermi velocity", "method": {"name": "r²SCAN", "program": "The DFT code and BoltzTraP2 26.3.1", "known_error": "In our tests on 28 metals, its plasma frequencies missed the measured ones by 13% in the median and were mostly too high, most of all in the magnets Fe and FeSn, at 1.7 and 2.6 times the measured."}, "notes": ["BoltzTraP2 interpolated the bands from 10120 irreducible k-points. The sums over the Fermi surface are at 300 K, without spin–orbit coupling. The plasma frequency is Drude's, unscreened. All electrons are taken to have one mean free path λ, which isn't calculated. Correlations that make electrons heavier are left out."], "structure": {"cell": {"a": 4.774, "b": 4.344, "c": 8.262}, "sites": [["W", "4c", 0.1704, 0.25, 0.1545], ["Rh", "4c", 0.1571, 0.25, 0.8285], ["Rh", "4c", 0.1665, 0.25, 0.4917]], "relaxed_in": "r²SCAN", "starting_structure": "a calculated one from the Alexandria database"}, "values": {"plasma_frequency_eV": 3.57, "rms_fermi_velocity_1e5_m_per_s": 3.64, "resistivity_times_mean_free_path_1e-16_ohm_m2": 16.6, "lowest_plasma_frequency_eV": 3.28, "highest_plasma_frequency_eV": 4.11, "resistivity_times_mean_free_path_along_best_axis_1e-16_ohm_m2": 13.2, "resistivity_times_mean_free_path_along_worst_axis_1e-16_ohm_m2": 19.9}, "ground_state": {"method": "r²SCAN", "program": "dft", "energy_above_hull_meV_per_atom": 0, "magnetic_order": "none"}, "notes_on_the_results": {"notes": ["The plasma frequency is 4.11 eV along a, 3.28 along b and 3.28 along c, with a root mean square of 3.57. On their own k-mesh, these sums have 0.53 states per eV and atom at the Fermi level.", "The resistivity times λ is 13.2 × 10⁻¹⁶ Ω m² along a, 18.2 along c and 19.9 along b, with a harmonic mean of 16.6."]}, "run_times": {"this_property": ["r²SCAN single point with band energies, 25 runs (12 atoms, 240 k-points): from 11 s (bands at 90 k-points) to 38 s (bands at 320 k-points) on 16 vCPUs (AMD EPYC), summing to 11 min.", "BoltzTraP2, band interpolation and Boltzmann transport, 4 runs (12 atoms, 8 bands): from 3 s (90 irreducible k-points) to 12 s (1,320 irreducible k-points) on 4 vCPUs (AMD EPYC), summing to 25 s.", "BoltzTraP2, band interpolation and Boltzmann transport, 2 runs (12 atoms, 8 bands): 39 s (3,696 irreducible k-points) and 12 min (10,120 irreducible k-points) on 32 vCPUs (AMD EPYC).", "Together these used 9.5 vCPU-hours."]}}